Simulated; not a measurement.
{"formula": "BaCuGe", "space_group": "P-6m2", "property": "plasma frequency and Fermi velocity", "method": {"name": "r²SCAN", "program": "The DFT code and BoltzTraP2 26.3.1", "known_error": "In our tests on 28 metals, its plasma frequencies missed the measured ones by 13% in the median and were mostly too high, most of all in the magnets Fe and FeSn, at 1.7 and 2.6 times the measured."}, "notes": ["BoltzTraP2 interpolated the bands from 210 irreducible k-points. The sums over the Fermi surface are at 300 K, without spin–orbit coupling. The plasma frequency is Drude's, unscreened. All electrons are taken to have one mean free path λ, which isn't calculated. Correlations that make electrons heavier are left out."], "caution": "The crystal's structure or ground state is in some doubt; see the notes after the results.", "structure": {"cell": {"a": 4.236, "c": 5.013}, "sites": [["Ba", "1a", 0, 0, 0], ["Cu", "1d", "1/3", "2/3", 0.5], ["Ge", "1f", "2/3", "1/3", 0.5]], "relaxed_in": "r²SCAN", "starting_structure": "a guess, made by putting other elements into a known structure and scaling its cell"}, "values": {"plasma_frequency_eV": 4.22, "rms_fermi_velocity_1e5_m_per_s": 5.06, "resistivity_times_mean_free_path_1e-16_ohm_m2": 17.4, "lowest_plasma_frequency_eV": 1.41, "highest_plasma_frequency_eV": 5.07, "resistivity_times_mean_free_path_along_best_axis_1e-16_ohm_m2": 12.4, "resistivity_times_mean_free_path_along_worst_axis_1e-16_ohm_m2": 91.2}, "ground_state": {"method": "r²SCAN", "program": "dft", "energy_above_hull_meV_per_atom": 67, "magnetic_order": "none"}, "notes_on_the_results": {"notes": ["The plasma frequency is 5.07 eV in the ab plane and 1.41 along c, with a root mean square of 4.22. On their own k-mesh, these sums have 0.69 states per eV and atom at the Fermi level.", "The resistivity times λ is 12.4 × 10⁻¹⁶ Ω m² in the ab plane and 91.2 along c, with a harmonic mean of 17.4.", "The remaining notes are on the crystal's structure and ground state.", "The crystal's relaxation moved far from the starting structure.", "Another structure of this formula, one from Alexandria in space group P2_13, lies 26 meV per atom below the crystal."]}, "run_times": {"this_property": ["r²SCAN single point with band energies, 3 runs (3 atoms, 648 k-points): from 24 s (bands at 210 k-points) to 25 s (bands at 320 k-points) on 4 vCPUs (Intel Xeon), summing to 74 s.", "BoltzTraP2, band interpolation and Boltzmann transport, 2 runs (3 atoms, 3 bands): 5 s (210 irreducible k-points) and 6 s (80 irreducible k-points) on 4 vCPUs (AMD EPYC).", "Together these used 5.7 vCPU-minutes."]}}